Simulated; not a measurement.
{"formula": "Ba6La2Fe4O15", "space_group": "Cc", "property": "refractive index and optical absorption", "method": {"name": "r²SCAN+U by independent particles, moved to HSE06's gap, without excitons, local fields, phonons or spin–orbit coupling", "program": "dft", "known_error": "We have no test on magnets, and in our tests on 54 other crystals with direct gaps over 1.2 eV, it missed the refractive index measured below the gap by 3% on average."}, "notes": ["In a magnet one shift for all transitions is crude, and those within an ion's own shell, which colour many such crystals, are missing. r²SCAN+U misplaces the f levels of La, so the transitions from or to them are unreliable.", "The onsets share the error of HSE06's gap. In our tests on 44 magnetic insulators of 3d metals, HSE06 missed the measured gap, mostly an edge of absorption, by 0.7 eV on average, and was usually too wide.", "Coordinates of k are in the reciprocal axes of the conventional cell.", "The remaining notes are on the crystal's structure and ground state.", "In our tests on oxides, the gap in r²SCAN with a U missed measured ones by 0.5 eV on average, and was about as often too wide as too narrow.", "r²SCAN+U can choose the wrong magnetic order, or give one to a crystal that really has none."], "caution": "The crystal's structure or ground state is in some doubt; see the notes after the results.", "values": {"refractive_index_at_long_wavelengths": 2.0, "electronic_permittivity": 4.01, "refractive_index_at_589_nm": 2.05, "refractive_index_at_589_nm_by_polarisation": {"along c": 2.03, "along b": 2.06, "along a": 2.07}, "birefringence_at_long_wavelengths": 0.033, "birefringence_at_589_nm": 0.038, "abbe_number": 27, "onset_of_direct_absorption_at_1_per_μm_eV": 4.03, "onset_above_band_gap_eV": 0.16, "onset_of_direct_absorption_at_10_per_μm_eV": 4.88, "direct_absorption_at_589_nm_per_μm": 0, "efficiency_of_an_ideal_solar_cell_0.5_μm_thick_by_direct_absorption_percent": 0.0}, "structure": {"cell": {"a": 11.97, "b": 20.516, "c": 7.13, "beta": 90.36}, "sites": [["Ba", "4a", 0, 0.0022, 0], ["Ba", "4a", 0.0007, 0.3329, 0.0242], ["Ba", "4a", 0.0103, 0.1741, 0.3402], ["Ba", "4a", 0.2213, 0.2652, 0.6716], ["Ba", "4a", 0.2349, 0.4154, 0.3361], ["Ba", "4a", 0.2597, 0.0901, 0.8287], ["La", "4a", 0.2852, 0.2423, 0.1693], ["La", "4a", 0.4956, 0.0211, 0.1662], ["Fe", "4a", 0.0078, 0.1775, 0.8342], ["Fe", "4a", 0.23, 0.4145, 0.8419], ["Fe", "4a", 0.267, 0.0891, 0.329], ["Fe", "4a", 0.5012, 0.1656, 0.9793], ["O", "4a", -0.0014, 0.4169, 0.3308], ["O", "4a", 0.0344, 0.0984, 0.7158], ["O", "4a", 0.1209, 0.295, 0.3275], ["O", "4a", 0.122, 0.3823, 0.6625], ["O", "4a", 0.1281, 0.1997, 0.9951], ["O", "4a", 0.1281, 0.4665, 0.9752], ["O", "4a", 0.1353, 0.0545, 0.2371], ["O", "4a", 0.2444, 0.1678, 0.4518], ["O", "4a", 0.2754, 0.3436, 0.991], ["O", "4a", 0.3446, 0.4631, 0.739], ["O", "4a", 0.3571, 0.0307, 0.4676], ["O", "4a", 0.3709, 0.3151, 0.4523], ["O", "4a", 0.3731, 0.1213, 0.1512], ["O", "4a", 0.3815, 0.2069, 0.8426], ["O", "4a", 0.4953, 0.2487, 0.1669]], "relaxed_in": "r²SCAN+U (U = 2.5 eV on Fe)", "starting_structure": "a calculated one from the Materials Project"}, "ground_state": {"method": "r²SCAN+U", "program": "dft", "energy_above_hull_meV_per_atom": 0, "magnetic_order": "ferrimagnetic", "kind_of_order_is_decided_in_this_method": false}, "notes_on_the_results": {"notes": ["Every transition is moved up by 1.07 eV, which makes the least direct gap 3.87 eV, as in HSE06. That is also its band gap.", "The transition across r²SCAN+U's least direct gap, at the zone-boundary point k = (0, 1, 0), is forbidden or nearly so: its Kane energy 2|p|²/m is under 0.01 eV. The first transition at that point whose mean Kane energy is 1 eV or more lies 1.31 eV higher.", "The polarisations' onsets lie close together: their spread, from where one reaches 1 per μm to where all do, is 0.03 eV.", "Up to 11 eV, the mean ε₂, smoothed by 0.1 eV, has peaks of 3.7 at 5.6 eV and 4.4 at 9.4 eV.", "The remaining notes are on the crystal's structure and ground state.", "The magnetic order is undecided, since the lowest states are too close to rank with confidence.", "The gap depends on the order: in r²SCAN+U and on the same k-points, another state, with opposed spins and no net moment, has a gap that is 0.09 eV wider."]}, "run_times": {"this_property": ["HSE06 single point with band energies (54 atoms, 9 k-points, bands at 5 k-points, spin-polarised): 9.7 min on 32 vCPUs (Intel Xeon).", "r²SCAN+U single point with independent-particle optics (54 atoms, 48 k-points, 12-point k-mesh for the optics, 572 bands, k·p interpolation between the k-points, spin-polarised): 3.3 min on 16 vCPUs (AMD EPYC).", "r²SCAN+U single point with independent-particle optics (54 atoms, 48 k-points, 1 k-point for the optics, 237 empty bands, spin-polarised): 17 min on 16 vCPUs (Intel Xeon).", "Together these used 11 vCPU-hours."]}}